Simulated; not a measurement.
{"subject": "A step of wet etching: the Si–H bond of Si(OH)₂F–H, attacked in water by H₂O₂, as an oxidant, with 3 further water molecules", "context": "The molecule can be a dissolved product of etching. The etchant is met in peroxide baths. Clusters and etchants are crossed systematically, so this needn't be a workable etch, and one step's rate isn't a film's etch rate.", "cluster_smiles": "O[Si:1](O)(F)[H:2]", "etchant_smiles": "[OH:3][OH:4]", "numbered_atoms": "1 is the centre, 2 leaves it, and 3 or an atom like it attacks, and parts from 4. Protons on N, O, S and halogens are free to move, so the names are of the starting forms.", "total_charge": 0, "method": {"search": "A learned potential (OrbMol-v2), with a correction for the solvent that we fitted to DFT, searched at random for the complexes, intermediates and saddles, with protons passing directly or by way of the other molecules. It kept only paths on which the named etchant breaks the named bond, though a water may bind the centre too, and which leave the cluster's other bonds whole. So an attack by another of the molecules, on another bond or on a capping group may be faster. Most of that search ran on a quicker network that we taught to copy the potential, which then refined the lowest. All structures are closed shells, so no path by way of radicals, or of the solid's own electrons and holes, was searched.", "structures_and_vibrations": "B3LYP-D4 in PySCF, in a C-PCM continuum of water with SMD's radii (but at least 2 Å for metals), then converged the lowest candidates, followed each saddle downhill to both its ends by relaxations in short steps, and gave the vibrations, by differences of its forces. Its basis is def2-SVP on H to F, and def2-TZVP on heavier atoms without the main groups' f functions, with diffuse functions on N, chalcogens and halogens. Every structure, vibration and energy here is from DFT or beyond. ", "energies": "Final energies are single points by PySCF, in the def2-TZVPD basis with density fitting, in SMD's continuum of water at 25 °C, with SMD18's radii for Br and I and at least 2 Å for each metal. Elements past Kr have def2's scalar-relativistic core potentials, and there is no other relativity, no spin–orbit coupling and no counterpoise correction. The second continuum is C-PCM, with 1.2 times the van der Waals radii (1.32 Å for H, and at least 2.4 Å for metals) and no surface tensions. The values in a vacuum are on the same structures. There most ions with two or more negative charges don't bind their last electrons, which only the basis holds in. CCSD(T) is a composite estimate of its basis limit in a vacuum, with ωB97M-V's solvation energy added: Hartree–Fock in quadruple zeta, MP2's correlation extrapolated from triple and quadruple zeta (both by PySCF), and Psi4's DLPNO-CCSD(T) less its local MP2 in triple zeta, with its normal cut-offs, but for a tight one on pairs and looser ones on triples. The bases are jun-cc-pV(n+d)Z for H, B to F and Al to Cl, cc-pwCVnZ for the d block, and aug-cc-pwCVnZ less its highest diffuse shell for the heavier p block, with core potentials from Cu on. The d block's outer cores and the heavier p block's d shells are correlated, and other cores are frozen. On 14 small reactions of ours, the local approximation was 0.014 eV (0.6% of their mean size) from canonical CCSD(T) on average, and at most 0.04 eV (3%), and bound every complex a little too weakly.", "charges_and_bond_orders": "Charges, Wiberg's bond orders (both in intrinsic atomic orbitals) and frontier levels are ωB97M-V's in SMD. Atoms are numbered by their lines in that point's own structure, and angles are in degrees.", "free_energies": "A free energy adds to each method's energy the zero-point and thermal terms of a rigid rotor and harmonic oscillator, with Grimme's free-rotor entropy for soft modes, at 1 mol/L. Each state is the lowest arrangement that was found for it, with no symmetry number or entropy of conformers, so values are for one bond. Changes of conformer and of hydrogen bonds, the moves of protons away from an intermediate's centre or within the reactants' and products' complexes, and a metal's uptake of water are all taken to be fast.", "barriers_and_rates": "The barrier is the largest rise in free energy along the path, from the separate reactants, their complex, or any intermediate that is reached before that rise's top. B3LYP-D4, with estimated thermal terms, judges which minima off the path are so reached. But where such a minimum seemed deep enough to raise the barrier, and its way in lay within about 30 kJ/mol of that top, ωB97M-V at 25 °C settles it for all methods. Every method's barrier is along the path that is lowest by ωB97M-V, which needn't be its own lowest. Rates are Eyring's, with no tunnelling or recrossing. The continuum is that of pure water at 25 °C at every temperature, which is a rough stand-in for a hot or concentrated bath, and its own entropy is counted in the energy. Bringing molecules together costs a gas's entropy here, so a barrier from the separate reactants probably grows too fast with temperature, by roughly 15 kJ/mol in 100 K, and these rates give no reliable activation energy."}, "known_errors": "These calculations missed their check against measurements, in every method. On 31 measured rates of molecules in water, ωB97M-V's barriers are 13 kJ/mol (17%) off on average, which is over a hundredfold in rate. It orders 49 of 53 clearly different pairs of molecules' rates rightly, but its differences are about as far off as the measured ones are large. Against 19 etch rates of Si, Ge and their compounds, each taken as one site's barrier, it's 27 kJ/mol (30%) off, and orders only 16 of 21 clear pairs rightly, so it doesn't predict selectivities. Its 22 activation energies are 30 kJ/mol (51%) too low on average. No molecule tested an oxidation, fluoride's attack on Si, or any bond of Si or Ge but Si–O, and nothing tested HfO₂, ZrO₂, a low-k film or any III–V compound but AlN. For Si–Si and Si–H bonds, ωB97M-V's barriers are 4 kJ/mol (5%) off on average against five etch rates of silicon, in baths with no oxidant. In our oxidations by peroxides, ωB97M-V is on average 14 kJ/mol (about 12% of the barrier) above CCSD(T) at 100 highest saddles whose O–O is over 1.7 Å, by up to 49, but on average level with it at 292 shorter ones. So a barrier with a long O–O is probably too high, and its choice between two mechanisms with unlike O–O lengths is unreliable. The products' complex is the lowest oxidised form that was found, which may lie further steps beyond the last saddle. In our own tests, three new searches in place of the one, with an earlier and less thorough way of following them up, moved 102 barriers by 4 kJ/mol (6%) on average, 13 of them by over 10, and by at most 26. Converging and vibrating the structures again in a triple-zeta basis on every atom moved 21 smaller cases' barriers by 1.2 kJ/mol (1.4%) on average, and by at most 4. The forces leave out the grid's response. Adding it, on a finer grid, moved 34 structures' free energies by 0.3 kJ/mol on average (0.4% of a typical barrier), and by at most 3.", "separate_reactants": {"about": "The zero of every level is the cluster alone at 1 mol/L, and the etchant together with its waters at 1 mol/L, each in the continuum.", "cluster": {"centre": "Si2", "centre's_charge": 1.76, "centre's_neighbours": [{"atoms": "Si2–H6", "group": "H, which leaves", "length_ang": 1.46, "bond_order": 0.87, "charge": -0.2}, {"atoms": "Si2–O1", "group": "OH", "length_ang": 1.628, "bond_order": 0.79, "charge": -0.91, "hydrogen_bonds_accepted": 0, "angle_from_the_leaving_atom": 108}, {"atoms": "Si2–O3", "group": "OH", "length_ang": 1.628, "bond_order": 0.79, "charge": -0.91, "hydrogen_bonds_accepted": 0, "angle_from_the_leaving_atom": 108}, {"atoms": "Si2–F4", "group": "F", "length_ang": 1.62, "bond_order": 0.61, "charge": -0.59, "hydrogen_bonds_accepted": 0, "angle_from_the_leaving_atom": 109}], "highest_filled_eV": -11.949, "lowest_empty_eV": 0.835}, "etchant_with_its_waters": {"molecules": "H₂O₂ + 3 H₂O", "highest_filled_eV": -10.452}}, "mechanism": "oxidation in several steps", "lowest_path_found": [{"point": "the reactants' complex", "molecules": "SiH₃O₂F + H₂O₂ + 3 H₂O", "free_energy_at_25_C_kJ_per_mol": {"ωB97M-V": 17.9, "PBE0-D3(BJ)": 12.1, "r²SCAN-D4": 10.3, "LC-ωPBE-D3(BJ)": 19.0, "CCSD(T)": 20.5, "ωB97M-V in C-PCM": 15.9}, "energy_without_thermal_terms_by_ωB97M-V_kJ_per_mol": -38.5, "centre": "Si2", "centre's_charge": 1.75, "centre's_neighbours": [{"atoms": "Si2–H5", "group": "H, which leaves", "length_ang": 1.466, "bond_order": 0.85, "charge": -0.21}, {"atoms": "Si2–O1", "group": "OH", "length_ang": 1.632, "bond_order": 0.75, "charge": -0.91, "hydrogen_bonds_accepted": 1, "angle_from_the_leaving_atom": 113}, {"atoms": "Si2–O3", "group": "OH", "length_ang": 1.613, "bond_order": 0.83, "charge": -0.94, "hydrogen_bonds_accepted": 0, "angle_from_the_leaving_atom": 109}, {"atoms": "Si2–F4", "group": "F", "length_ang": 1.624, "bond_order": 0.6, "charge": -0.6, "hydrogen_bonds_accepted": 0, "angle_from_the_leaving_atom": 106}], "imaginary_modes_counted_as_real_per_cm": ["19i"]}, {"point": "saddle 1", "what": "Between the two ends of its descents, Si2–O6 forms, H13 moves from O6 to O10 and H20 moves from O10 to O1.", "unstable_mode_per_cm": "48i", "that_mode_mostly_changes": ["O6–H13"], "free_energy_at_25_C_kJ_per_mol": {"ωB97M-V": 68.0, "PBE0-D3(BJ)": 67.3, "r²SCAN-D4": 55.8, "LC-ωPBE-D3(BJ)": 68.0, "CCSD(T)": 76.4, "ωB97M-V in C-PCM": 73.3}, "energy_without_thermal_terms_by_ωB97M-V_kJ_per_mol": 19.6, "centre": "Si2", "centre's_charge": 1.68, "centre's_neighbours": [{"atoms": "Si2–H5", "group": "H, which leaves", "length_ang": 1.48, "bond_order": 0.81, "charge": -0.26}, {"atoms": "Si2–O1", "group": "OH", "length_ang": 1.702, "bond_order": 0.64, "charge": -0.84, "hydrogen_bonds_accepted": 1, "angle_from_the_leaving_atom": 118}, {"atoms": "Si2–O3", "group": "OH", "length_ang": 1.679, "bond_order": 0.7, "charge": -0.92, "hydrogen_bonds_accepted": 0, "angle_from_the_leaving_atom": 124}, {"atoms": "Si2–F4", "group": "F", "length_ang": 1.712, "bond_order": 0.49, "charge": -0.66, "hydrogen_bonds_accepted": 0, "angle_from_the_leaving_atom": 91}, {"atoms": "Si2–O6", "group": "O(O)", "length_ang": 1.837, "bond_order": 0.47, "charge": -0.58, "hydrogen_bonds_accepted": 0, "angle_from_the_leaving_atom": 90}], "other_changing_bonds": [{"atoms": "O1–H20", "length_ang": 1.384, "bond_order": 0.27}, {"atoms": "O6–H13", "length_ang": 1.984, "bond_order": 0.05}, {"atoms": "O10–H20", "length_ang": 1.082, "bond_order": 0.56}], "other_imaginary_modes_counted_as_real_per_cm": ["9i"]}, {"point": "intermediate 1", "what": "an adduct", "molecules": "SiH₅O₄F + 3 H₂O", "free_energy_at_25_C_kJ_per_mol": {"ωB97M-V": 53.9, "PBE0-D3(BJ)": 52.2, "r²SCAN-D4": 41.3, "LC-ωPBE-D3(BJ)": 56.4, "CCSD(T)": 61.1, "ωB97M-V in C-PCM": 56.1}, "energy_without_thermal_terms_by_ωB97M-V_kJ_per_mol": -10.4, "centre": "Si2", "centre's_charge": 1.68, "centre's_neighbours": [{"atoms": "Si2–H5", "group": "H, which leaves", "length_ang": 1.481, "bond_order": 0.81, "charge": -0.23}, {"atoms": "Si2–O1", "group": "OH₂", "length_ang": 1.763, "bond_order": 0.53, "charge": -0.72, "hydrogen_bonds_accepted": 0, "angle_from_the_leaving_atom": 120}, {"atoms": "Si2–O3", "group": "OH", "length_ang": 1.677, "bond_order": 0.7, "charge": -0.88, "hydrogen_bonds_accepted": 1, "angle_from_the_leaving_atom": 129}, {"atoms": "Si2–F4", "group": "F", "length_ang": 1.694, "bond_order": 0.49, "charge": -0.66, "hydrogen_bonds_accepted": 0, "angle_from_the_leaving_atom": 91}, {"atoms": "Si2–O6", "group": "O(O)", "length_ang": 1.77, "bond_order": 0.57, "charge": -0.59, "hydrogen_bonds_accepted": 0, "angle_from_the_leaving_atom": 84}]}, {"point": "saddle 2", "what": "Between the two ends of its descents, H5–O7 forms, Si2–H5 breaks, O6–O7 breaks, H14 moves from O1 to O9 and H17 moves from O9 to O6.", "unstable_mode_per_cm": "551i", "that_mode_mostly_changes": ["H5–O7", "O6–O7"], "free_energy_at_25_C_kJ_per_mol": {"ωB97M-V": 103.5, "PBE0-D3(BJ)": 90.2, "r²SCAN-D4": 60.5, "LC-ωPBE-D3(BJ)": 120.6, "CCSD(T)": 108.6, "ωB97M-V in C-PCM": 105.9}, "energy_without_thermal_terms_by_ωB97M-V_kJ_per_mol": 49.5, "centre": "Si2", "centre's_charge": 1.74, "centre's_neighbours": [{"atoms": "Si2–H5", "group": "H, which leaves", "length_ang": 1.538, "bond_order": 0.61, "charge": -0.17}, {"atoms": "Si2–O1", "group": "OH", "length_ang": 1.663, "bond_order": 0.7, "charge": -0.9, "hydrogen_bonds_accepted": 1, "angle_from_the_leaving_atom": 121}, {"atoms": "Si2–O3", "group": "OH", "length_ang": 1.655, "bond_order": 0.73, "charge": -0.94, "hydrogen_bonds_accepted": 0, "angle_from_the_leaving_atom": 123}, {"atoms": "Si2–F4", "group": "F", "length_ang": 1.678, "bond_order": 0.52, "charge": -0.64, "hydrogen_bonds_accepted": 0, "angle_from_the_leaving_atom": 91}, {"atoms": "Si2–O7", "group": "O(O)", "length_ang": 1.794, "bond_order": 0.55, "charge": -0.54, "hydrogen_bonds_accepted": 0, "angle_from_the_leaving_atom": 63}], "other_changing_bonds": [{"atoms": "H5–O7", "length_ang": 1.753, "bond_order": 0.19}, {"atoms": "O6–O7", "length_ang": 1.655, "bond_order": 0.71}, {"atoms": "O6–H17", "length_ang": 1.036, "bond_order": 0.64}, {"atoms": "O9–H17", "length_ang": 1.514, "bond_order": 0.2}], "other_imaginary_modes_counted_as_real_per_cm": ["34i"]}, {"point": "the products' complex", "molecules": "SiH₃O₃F + 4 H₂O", "free_energy_at_25_C_kJ_per_mol": {"ωB97M-V": -433.7, "PBE0-D3(BJ)": -435.9, "r²SCAN-D4": -440.6, "LC-ωPBE-D3(BJ)": -434.3, "CCSD(T)": -441.9, "ωB97M-V in C-PCM": -436.5}, "energy_without_thermal_terms_by_ωB97M-V_kJ_per_mol": -496.8, "centre": "Si2", "centre's_charge": 2.0, "centre's_neighbours": [{"atoms": "Si2–H5", "group": "H(O), which leaves", "length_ang": 2.279, "bond_order": 0, "charge": 0.43}, {"atoms": "Si2–O1", "group": "OH", "length_ang": 1.611, "bond_order": 0.8, "charge": -0.95, "hydrogen_bonds_accepted": 0}, {"atoms": "Si2–O3", "group": "OH", "length_ang": 1.613, "bond_order": 0.81, "charge": -0.95, "hydrogen_bonds_accepted": 0}, {"atoms": "Si2–F4", "group": "F", "length_ang": 1.611, "bond_order": 0.62, "charge": -0.59, "hydrogen_bonds_accepted": 0}, {"atoms": "Si2–O6", "group": "OH", "length_ang": 1.643, "bond_order": 0.72, "charge": -0.89, "hydrogen_bonds_accepted": 1}]}], "barrier": {"at_25_C_kJ_per_mol": {"ωB97M-V": 103.5, "PBE0-D3(BJ)": 90.2, "r²SCAN-D4": 60.5, "LC-ωPBE-D3(BJ)": 120.6, "CCSD(T)": 108.6, "ωB97M-V in C-PCM": 105.9}, "range_over_the_methods_kJ_per_mol": 60.1, "that_range_as_percent_of_ωB97M-V's_barrier": 58, "by_ωB97M-V_it_runs": "from the separate reactants to saddle 2", "its_parts_by_ωB97M-V_kJ_per_mol": {"energy_in_a_vacuum": 37.4, "the_continuum": 12.1, "zero_point_energy": 2.9, "thermal_enthalpy": -1.8, "minus_T_times_entropy": 52.9}, "the_same_rise_by_the_structures'_B3LYP-D4_kJ_per_mol": 87.8}, "rates": [{"celsius": 25, "barrier_by_ωB97M-V_kJ_per_mol": 103.5, "log10_of_the_rate_per_second_with_1_mol_per_L_of_etchant": {"ωB97M-V": -5.3, "PBE0-D3(BJ)": -3.0, "r²SCAN-D4": 2.2, "LC-ωPBE-D3(BJ)": -8.3, "CCSD(T)": -6.2, "ωB97M-V in C-PCM": -5.8}, "log10_of_the_dilute_rate_constant_from_the_separate_reactants_by_ωB97M-V_L_per_mol_s": -5.3}, {"celsius": 80, "barrier_by_ωB97M-V_kJ_per_mol": 113.9, "log10_of_the_rate_per_second_with_1_mol_per_L_of_etchant": {"ωB97M-V": -4.0, "PBE0-D3(BJ)": -2.0, "r²SCAN-D4": 2.4, "LC-ωPBE-D3(BJ)": -6.5, "CCSD(T)": -4.7, "ωB97M-V in C-PCM": -4.3}}], "another_path": {"mechanism": "oxidation in several steps", "points": ["the reactants' complex", {"point": "saddle 3", "what": "Between the two ends of its descents, Si2–O6 forms and H18 moves from O6 to O9.", "unstable_mode_per_cm": "458i", "that_mode_mostly_changes": ["O9–H18", "O6–H18"], "free_energy_at_25_C_kJ_per_mol": {"ωB97M-V": 40.1, "PBE0-D3(BJ)": 35.9, "r²SCAN-D4": 25.8, "LC-ωPBE-D3(BJ)": 39.0, "CCSD(T)": 49.3, "ωB97M-V in C-PCM": 42.1}, "energy_without_thermal_terms_by_ωB97M-V_kJ_per_mol": -11.0, "note": "By ωB97M-V, with the thermal terms, it lies under a neighbouring minimum, and so is no barrier from that side.", "centre": "Si2", "centre's_charge": 1.69, "centre's_neighbours": [{"atoms": "Si2–H5", "group": "H, which leaves", "length_ang": 1.475, "bond_order": 0.81, "charge": -0.25}, {"atoms": "Si2–O1", "group": "OH", "length_ang": 1.659, "bond_order": 0.73, "charge": -0.92, "hydrogen_bonds_accepted": 0, "angle_from_the_leaving_atom": 121}, {"atoms": "Si2–O3", "group": "OH", "length_ang": 1.681, "bond_order": 0.68, "charge": -0.88, "hydrogen_bonds_accepted": 1, "angle_from_the_leaving_atom": 120}, {"atoms": "Si2–F4", "group": "F", "length_ang": 1.68, "bond_order": 0.52, "charge": -0.64, "hydrogen_bonds_accepted": 0, "angle_from_the_leaving_atom": 95}, {"atoms": "Si2–O6", "group": "OH(O)", "length_ang": 1.959, "bond_order": 0.37, "charge": -0.44, "hydrogen_bonds_accepted": 0, "angle_from_the_leaving_atom": 81}], "other_changing_bonds": [{"atoms": "O6–H18", "length_ang": 1.196, "bond_order": 0.43}, {"atoms": "O9–H18", "length_ang": 1.222, "bond_order": 0.41}]}, {"point": "intermediate 2", "what": "an adduct", "molecules": "SiH₄O₄F⁻ + H₃O⁺ + 2 H₂O", "free_energy_at_25_C_kJ_per_mol": {"ωB97M-V": 52.8, "PBE0-D3(BJ)": 48.1, "r²SCAN-D4": 38.1, "LC-ωPBE-D3(BJ)": 52.7, "CCSD(T)": 62.2, "ωB97M-V in C-PCM": 55.7}, "energy_without_thermal_terms_by_ωB97M-V_kJ_per_mol": -14.8, "centre": "Si2", "centre's_charge": 1.68, "centre's_neighbours": [{"atoms": "Si2–H5", "group": "H, which leaves", "length_ang": 1.476, "bond_order": 0.82, "charge": -0.25}, {"atoms": "Si2–O1", "group": "OH", "length_ang": 1.686, "bond_order": 0.68, "charge": -0.88, "hydrogen_bonds_accepted": 1, "angle_from_the_leaving_atom": 119}, {"atoms": "Si2–O3", "group": "OH", "length_ang": 1.687, "bond_order": 0.68, "charge": -0.88, "hydrogen_bonds_accepted": 1, "angle_from_the_leaving_atom": 123}, {"atoms": "Si2–F4", "group": "F", "length_ang": 1.723, "bond_order": 0.49, "charge": -0.66, "hydrogen_bonds_accepted": 0, "angle_from_the_leaving_atom": 91}, {"atoms": "Si2–O6", "group": "O(O)", "length_ang": 1.846, "bond_order": 0.45, "charge": -0.51, "hydrogen_bonds_accepted": 1, "angle_from_the_leaving_atom": 90}]}, {"point": "saddle 4", "what": "Between the two ends of its descents, H5–O7 forms, Si2–H5 breaks and O6–O7 breaks.", "unstable_mode_per_cm": "553i", "that_mode_mostly_changes": ["H5–O7", "O6–O7"], "free_energy_at_25_C_kJ_per_mol": {"ωB97M-V": 106.2, "PBE0-D3(BJ)": 90.9, "r²SCAN-D4": 61.1, "LC-ωPBE-D3(BJ)": 124.8, "CCSD(T)": 112.3, "ωB97M-V in C-PCM": 106.6}, "energy_without_thermal_terms_by_ωB97M-V_kJ_per_mol": 43.5, "centre": "Si2", "centre's_charge": 1.75, "centre's_neighbours": [{"atoms": "Si2–H5", "group": "H, which leaves", "length_ang": 1.537, "bond_order": 0.6, "charge": -0.17}, {"atoms": "Si2–O1", "group": "OH", "length_ang": 1.676, "bond_order": 0.67, "charge": -0.89, "hydrogen_bonds_accepted": 1, "angle_from_the_leaving_atom": 121}, {"atoms": "Si2–O3", "group": "OH", "length_ang": 1.651, "bond_order": 0.74, "charge": -0.93, "hydrogen_bonds_accepted": 0, "angle_from_the_leaving_atom": 124}, {"atoms": "Si2–F4", "group": "F", "length_ang": 1.675, "bond_order": 0.52, "charge": -0.64, "hydrogen_bonds_accepted": 0, "angle_from_the_leaving_atom": 91}, {"atoms": "Si2–O7", "group": "O(O)", "length_ang": 1.787, "bond_order": 0.56, "charge": -0.53, "hydrogen_bonds_accepted": 0, "angle_from_the_leaving_atom": 63}], "other_changing_bonds": [{"atoms": "H5–O7", "length_ang": 1.747, "bond_order": 0.19}, {"atoms": "O6–O7", "length_ang": 1.66, "bond_order": 0.71}]}, "the products' complex"], "barrier_at_25_C_kJ_per_mol": {"ωB97M-V": 106.2, "PBE0-D3(BJ)": 90.9, "r²SCAN-D4": 61.1, "LC-ωPBE-D3(BJ)": 124.8, "CCSD(T)": 112.3, "ωB97M-V in C-PCM": 106.6}}, "net_reaction": {"about": "That bond's reaction with the neutral reagent, between separate molecules in the continuum with no explicit water, each at 1 mol/L but for water, which is pure. The path's own products may differ from these, as by taking up water. Against eight measured equilibria, ωB97M-V's net reactions are 28 kJ/mol (109%) too favourable for the four in which HF replaces a borate's OH, and 6 (47%) off on average for the rest.", "smiles": "OO + O[SiH](O)F >> O + O[Si](O)(O)F", "free_energy_at_25_C_kJ_per_mol": {"ωB97M-V": -444.2, "PBE0-D3(BJ)": -438.7, "r²SCAN-D4": -443.5, "LC-ωPBE-D3(BJ)": -444.8, "CCSD(T)": -456.8, "ωB97M-V in C-PCM": -441.8}, "energy_without_thermal_terms_by_ωB97M-V_kJ_per_mol": -461.1}, "other_saddles_or_held_points": {"about": "These are the structures' own B3LYP-D4 energies, with no thermal terms, above the reactants' complex. None is on the paths above.", "list": [{"between": ["intermediate 2", "intermediate 1"], "is_a_saddle": true, "energy_kJ_per_mol": 69.1, "changing_bonds_ang": ["O–H 1.38", "O–H 1.08"]}, {"between": ["the reactants' complex", "the products' complex"], "is_a_saddle": true, "energy_kJ_per_mol": 103.2, "changing_bonds_ang": ["Si–H 1.55", "H–O 1.77", "O–O 1.66", "O–H 1.08", "O–H 1.39"]}]}, "starts_in_the_search": 8423, "series": ["Si–H, with OH or F on the centre, in which what changes is the number of F groups on the centre", "Si(OH)₂F–H with each etchant"], "structures_ang": {"the separate cluster": ["O -0.357 -1.376 -0.333", "Si -0.081 0.226 -0.416", "O -0.320 1.043 0.971", "F 1.457 0.446 -0.872", "H 0.109 -1.949 0.297", "H -0.956 0.791 -1.438", "H 0.148 0.819 1.791"], "the reactants' complex": ["O 1.050 -0.860 0.196", "Si 0.904 -1.275 1.768", "O -0.488 -2.046 2.034", "F 0.960 0.110 2.614", "H 2.009 -2.103 2.259", "O -1.735 -0.141 -1.443", "O -0.738 -1.103 -1.839", "O -2.671 -1.028 0.968", "O -0.388 2.144 -1.616", "O 2.122 1.448 -0.596", "H 1.519 -0.022 -0.073", "H -1.342 -1.672 1.653", "H -1.257 0.738 -1.532", "H -0.111 -1.102 -1.070", "H -3.008 -0.284 1.491", "H -2.367 -0.631 0.114", "H -0.290 2.462 -2.527", "H 0.529 1.960 -1.307", "H 2.437 2.020 0.122", "H 2.865 1.385 -1.218"], "saddle 1": ["O -0.015 0.692 -0.325", "Si 1.485 0.328 -1.043", "O 1.467 -0.396 -2.557", "F 1.561 1.873 -1.775", "H 2.716 0.601 -0.268", "O 1.396 -1.364 -0.333", "O 1.632 -1.333 1.099", "O -1.319 3.035 -0.683", "O -1.965 -1.631 2.589", "O -1.292 -1.346 0.121", "H -0.435 1.573 -0.504", "H 1.468 -1.365 -2.545", "H -0.491 -1.899 -0.034", "H 2.573 -1.574 1.161", "H -1.445 3.249 -1.622", "H -0.812 3.784 -0.332", "H -2.804 -1.184 2.787", "H -1.317 -1.223 3.188", "H -1.551 -1.451 1.107", "H -0.853 -0.369 -0.030"], "intermediate 1": ["O -0.754 -0.544 -0.505", "Si 0.911 -0.934 -0.936", "O 1.992 0.149 -0.247", "F 0.733 0.082 -2.280", "H 1.186 -2.090 -1.820", "O 1.026 -2.140 0.355", "O 1.060 -1.608 1.714", "O -1.491 1.845 -0.744", "O 0.987 2.744 -0.166", "O -1.719 -1.540 1.718", "H -1.108 0.433 -0.660", "H 2.254 -0.097 0.655", "H -2.243 -2.355 1.652", "H 0.109 -1.634 1.968", "H -1.761 2.081 -1.646", "H -0.623 2.309 -0.588", "H 1.423 3.292 -0.837", "H 1.441 1.869 -0.212", "H -2.248 -0.928 2.255", "H -1.176 -0.934 0.322"], "saddle 2": ["O 0.719 -0.638 0.973", "Si -0.715 -1.195 0.340", "O -1.887 -0.038 0.175", "F -1.344 -1.817 1.766", "H -0.810 -2.575 -0.333", "O 0.461 -0.049 -2.231", "O -0.147 -1.317 -1.357", "O -1.600 1.561 -2.135", "O 2.302 0.727 -0.657", "O 0.903 -0.098 3.636", "H 0.748 -0.473 1.948", "H -1.870 0.518 -0.628", "H -0.288 0.630 -2.237", "H 1.871 0.230 0.090", "H -2.207 1.499 -2.891", "H -1.427 2.509 -2.014", "H 1.243 0.311 -1.655", "H 3.143 0.274 -0.829", "H 0.483 -0.777 4.188", "H 0.423 0.717 3.852"], "the products' complex": ["O -1.502 -0.899 -1.401", "Si -1.257 -1.710 -0.031", "O 0.220 -2.319 0.192", "F -2.240 -2.985 -0.081", "H -1.640 -1.063 2.120", "O -1.750 -0.750 1.208", "O 2.196 -0.696 0.831", "O -1.141 1.980 1.126", "O 0.466 0.510 -2.442", "O 1.245 1.680 -0.107", "H -0.751 -0.378 -1.819", "H 0.978 -1.713 0.452", "H -1.439 1.044 1.165", "H 2.325 -0.638 1.790", "H -1.798 2.430 0.573", "H 0.384 1.878 0.351", "H 0.834 0.985 -1.655", "H 1.185 -0.059 -2.756", "H 1.913 0.211 0.551", "H 1.770 2.494 -0.066"], "saddle 3": ["O -1.929 1.857 -1.690", "Si -0.721 1.510 -0.607", "O 0.818 1.244 -1.230", "F -0.461 3.127 -0.230", "H -1.029 1.104 0.776", "O -0.989 -0.406 -0.913", "O -0.608 -0.878 -2.223", "O 2.499 -0.659 -0.062", "O 0.221 -1.868 0.583", "O -0.535 -1.178 3.054", "H -2.340 1.096 -2.125", "H 1.334 2.044 -1.415", "H -0.981 -0.317 2.983", "H 0.253 -0.427 -2.355", "H 1.995 0.080 -0.476", "H 1.153 -1.523 0.468", "H -0.052 -1.646 1.519", "H -0.423 -1.138 -0.156", "H 2.999 -0.251 0.662", "H -1.203 -1.769 3.437"], "intermediate 2": ["O -1.835 0.186 0.068", "Si -0.863 1.430 -0.522", "O 0.530 1.828 0.342", "F -1.783 2.635 0.297", "H -1.182 2.025 -1.835", "O 0.224 0.196 -1.361", "O -0.511 -0.479 -2.404", "O 1.277 -1.620 0.005", "O 2.275 0.131 1.607", "O -0.996 -2.211 1.045", "H -2.598 0.501 0.576", "H 0.393 2.563 0.959", "H 0.444 -1.992 0.468", "H -0.060 -0.160 -3.206", "H 0.870 -0.881 -0.624", "H 1.773 -1.059 0.699", "H 1.710 0.823 1.178", "H 3.191 0.390 1.421", "H -1.466 -2.933 0.599", "H -1.393 -1.373 0.691"], "saddle 4": ["O 0.703 -1.404 1.387", "Si -0.885 -1.707 0.942", "O -1.870 -0.383 1.000", "F -1.382 -2.315 2.421", "H -1.262 -3.018 0.235", "O 0.085 -0.584 -1.729", "O -0.561 -1.807 -0.812", "O -1.388 1.416 -1.080", "O 2.084 0.169 -0.270", "O 0.788 2.655 -0.109", "H 0.870 -1.374 2.341", "H -1.842 0.246 0.250", "H -0.556 0.201 -1.589", "H 1.781 -0.413 0.475", "H -0.671 2.015 -0.733", "H -1.910 1.923 -1.722", "H 0.947 -0.318 -1.252", "H 2.998 -0.083 -0.476", "H 1.357 1.853 -0.094", "H 0.712 2.928 0.818"]}, "run_times": ["search by a learned potential (OrbMol-v2) plus a model of solvation, 2 runs (13 to 20 atoms): 121 to 900 s each on 16 vCPUs (AMD EPYC, Intel Xeon).", "convergence of saddles, with the descents to their ends, by B3LYP-D4 in C-PCM water, in PySCF, 5 runs (20 atoms): 361 to 908 s each on 8 vCPUs (AMD EPYC).", "relaxation of the lowest candidates by B3LYP-D4 in C-PCM water, in PySCF, 4 runs (20 atoms): 215 to 253 s each on 8 vCPUs (AMD EPYC, Intel Xeon).", "vibrations by B3LYP-D4 in C-PCM water, in PySCF, 8 runs (20 atoms): 241 to 403 s each on 16 vCPUs (AMD EPYC, Intel Xeon).", "def2-TZVPD single points in PySCF, in four functionals in SMD water, and in ωB97M-V also in C-PCM and a vacuum, 14 runs (3 to 20 atoms): 18 to 602 s each on 4 vCPUs (AMD EPYC, Intel Xeon).", "search by a learned potential (OrbMol-v2) plus a model of solvation, 4 runs (3 to 8 atoms): 10 to 142 s each on 4 vCPUs (AMD EPYC).", "relaxation of the lowest candidates by B3LYP-D4 in C-PCM water, in PySCF, 5 runs (3 to 13 atoms): 17 to 130 s each on 4 vCPUs (AMD EPYC).", "vibrations by B3LYP-D4 in C-PCM water, in PySCF, 5 runs (3 to 13 atoms): 7 to 184 s each on 4 vCPUs (AMD EPYC, Intel Xeon)."]}